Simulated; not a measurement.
{"step": "MoOCl4* → MoCl4* + O*", "covered_by": "CO*, 8 in the cell, or 7.2 a nm²", "face": "Mo(321)", "about": "Part of a network of reactions for the thermal atomic layer deposition of Mo on itself. The slab was cut from the crystal at rev-vdW-DF2's lattice (a = 3.149 Å), and is 8.2 Å thick, with its lowest 45% of atoms held. It has narrow (110) terraces, between close-packed steps. In rev-vdW-DF2's tests of this slab with Cl, CO and an adatom, a finer k-mesh than the energies' moved an energy of adsorption by up to 0.02 eV (0.9%), a wider cell (where the site was the same) by 0.010 eV (0.5%), and more held layers by 0.007 eV (0.4%), where the percentages are of those energies' mean size.", "method": "Plane-wave PAW DFT in our DFT code. rev-vdW-DF2 made the structures and vibrations, from starts that learned potentials proposed, and r²SCAN+rVV10, optB88-vdW and RPBE are single points on those structures. optB88-vdW is close kin to rev-vdW-DF2, so their agreement shows little. RPBE has no dispersion, so it binds large fragments too weakly, to the slab and to each other. A star marks what is adsorbed. Energies are electronic, with no zero-point energy unless they say so. PET-MAD ran with D3 dispersion. The slab is Mo66, with its lowest 30 atoms held, in a cell of 1.11 nm² by 25 Å, with a dipole correction. Its k-mesh is 2×2 shifted for structures and 3×3 for energies, which are extrapolated from a Gaussian smearing of 0.2 eV. Each energy had a search for lower electronic states. rev-vdW-DF2's also tested for a magnet, and the other methods have spin only where it found one. In a bond or a structure the slab's atoms are marked (s) and the layer's (l), and z is from the slab's highest atom under the layer alone. Atoms count as bonded within 1.22 times the sum of their covalent radii plus 0.1 Å, and hollows of different stacking aren't told apart. Wavenumbers are with the slab held still, so by the reduced mass the stretch of a bond to one of its atoms is too low, by up to about half where that atom is much the lighter. The layer is held still too, so the stretch of a heavy atom's bond to one of its light atoms can be several times too low. The layer's copies are spectators, and whatever the equation names is added to them. Every structure has that same count, which stay whole on the slab but are arranged anew, and its energy is taken against the layer alone, as its own search arranged it, which needn't be the lowest way. What is added can squeeze the spectators into the rest of a small cell, which can cost more than on a wide face at this coverage. Only a metal atom that is added, bare or in a complex, may bond to spectators, and not if one of its ligands is their like. Any other bond to one counts as another species, and so as another step. Whether such a layer would form, or last at a process's temperature, isn't tested here. Each reactant and product is at its lowest found, in a cell of its own with the whole layer. But MoOCl4* was sought by landing the free molecule, so a lower form may lie behind a barrier. A path may pass through such a form, and the values still count from the given one.", "the_layer_alone_in_rev-vdW-DF2": {"copies_by_their_bonds": {"C to 4 Mo; O to 1 Mo": 4, "C to 3 Mo; O to 2 Mo": 2, "C to 2 Mo; O to 1 Mo": 1, "C to 2 Mo": 1}}, "search": "The learned potential PET-MAD began 18 scans and 40 guesses with the bonds half made, tried tops in 48 further arrangements of the spectators, and refined the lowest. DFT tried 3 of its lowest paths, and a lower one may exist. Moves between sites, of the spectators too, are taken to be faster than the step.", "known_errors": ["Against 15 barriers of small molecules on Ru, Rh, Ir and NiAl, derived from measurements (three are those of functionals that match molecular beams, one of them RPBE), the mean absolute error was 0.41 eV (46% of the mean size) in rev-vdW-DF2, 0.50 (55%) in r²SCAN+rVV10, 0.35 (39%) in optB88-vdW and 0.16 (18%) in RPBE. On average rev-vdW-DF2 put the 7 from the gas 0.56 eV (77%) too low, the 5 splittings on the surface 0.29 eV (31%) too low and the 3 recombinations 0.28 eV (22%) too high. In rev-vdW-DF2, 29 differences between them of over 0.2 eV (0.87 on average) were 58% off, and 86% had the right sign. So rev-vdW-DF2 missed our pass mark (0.2 eV and 25%, with differences under 50% off and 85% right in sign). RPBE met it. Trends between faces are barely tested. No measured case had a halogen, a precursor or a large ligand, or was on Mo or a silicide.", "In all 26 whole reactions that were checked against tabulated enthalpies (of metal halides, carbonyls and RuO₄), all four methods put the way from the gaseous precursor to the film too far uphill, by a mean 1.6 to 1.9 eV a molecule (47% to 57% of the mean size). Their spread doesn't show this error, and how it's shared among the steps is unknown.", "That check is of clean faces. Among spectators only two values were checked, water's binding among O on Ru and CO's barrier to burning among O on Rh (with 0.44 of a layer, against the measured 0.5), and the mean absolute error was 0.18 eV (20% of the mean size) in rev-vdW-DF2, 0.33 (37%) in r²SCAN+rVV10, 0.18 (21%) in optB88-vdW and 0.27 (30%) in RPBE. These are too few for a pass.", "A lower arrangement may exist. A fragment that is no step's reactant has seldom had such a start.", "Of 161 random states and tops on covered faces, a search twice as long from another seed found one lower by over 0.1 eV for 29 (18%), by 1.12 eV at most, and only a higher one for 25. It found one for 1 of the 2 that had none.", "In 14 random cases with no spin in the narrower cells, VASP's r²SCAN+rVV10 gave the saddles' heights over their two ends within 0.008 eV of this program's on average (1.0% of their mean size), and 0.04 eV at worst."], "outcome": "The top is a saddle that was converged on DFT's forces, with a negative curvature along its mode. DFT relaxations from its two sides gave the structures before and after it. Those could stop at 0.05 eV/Å, so either may be a shelf and no true minimum.", "top_above_the_reactants_eV": {"covered": {"rev-vdW-DF2": 0.16, "r²SCAN+rVV10": 0.22, "optB88-vdW": 0.18, "RPBE": 0.22, "range": "0.06 eV, 31% of their mean size (0.06 eV without RPBE)"}}, "top_above_the_free_molecule_eV": {"covered": {"rev-vdW-DF2": -4.33, "r²SCAN+rVV10": -4.64, "optB88-vdW": -4.46, "RPBE": -2.04, "range": "2.60 eV, 67% of their mean size (0.31 eV without RPBE)", "signs": "agree"}}, "rates": {"about": "By transition-state theory, at kT/h over the highest in free energy of the top and the two sides, with no tunnelling, diffusion or count of equivalent paths. Where two fragments meet, a constant is per site, and is to be multiplied by both coverages. The adsorbate's atoms vibrate harmonically on a rigid slab, with imaginary modes and those under 50 cm⁻¹ raised to that, which understates the entropy of what is loosely bound. They leave out the layer's own vibrations and the entropy of its arrangements. The products apart have no energy here, so no rise to them is counted.", "°C": [200, 300, 400], "forward": {"rev-vdW-DF2_zero_point_change_to_the_top_eV": -0.01, "rev-vdW-DF2_prefactor_over_the_top_at_300_°C_per_s": "2.9e+12", "log10_rate_constant_per_s": {"rev-vdW-DF2": [10.9, 11.2, 11.4], "r²SCAN+rVV10": [10.2, 10.6, 10.9], "optB88-vdW": [10.6, 11.0, 11.2], "RPBE": [10.2, 10.6, 10.9], "range": [0.7, 0.6, 0.5], "range_without_RPBE": [0.7, 0.6, 0.5]}}, "from_the_gas": {"about": "Of an ideal gas that is trapped at every collision, and then either leaves or takes this step, on 15 sites a nm². It assumes a free way to where the path begins, which may be a ready hole in the layer, so the real chance may be orders of magnitude lower.", "collisions_per_site_and_s_at_10_Pa": [5100.0, 4600.0, 4300.0], "log10_chance_per_collision_if_the_way_in_is_free": {"rev-vdW-DF2": [0.0, 0.0, 0.0], "r²SCAN+rVV10": [0.0, 0.0, 0.0], "optB88-vdW": [0.0, 0.0, 0.0], "RPBE": [0.0, 0.0, 0.0], "range": [0.0, 0.0, 0.0], "range_without_RPBE": [0.0, 0.0, 0.0]}}}, "in_rev-vdW-DF2": {"apart": {"MoOCl4*": "Mo to 4 Mo; Cl to 2 Mo (×2); Cl to 1 Mo; O to 3 Mo", "MoCl4*": "Mo to 4 Mo; Cl to 1 Mo (×3); Cl to 2 Mo"}, "along_the_path": {"before": {"eV_against_the_top_on_the_structures_mesh": -0.03, "parting_Mo1–O6_Å": 2.36, "bonded": "Mo to 5 Mo; Cl to 2 Mo; Cl to 1 Mo; Cl to 3 Mo; O to 3 Mo"}, "top": {"eV_against_the_top_on_the_structures_mesh": 0.0, "parting_Mo1–O6_Å": 2.68, "bonded": "Mo to 5 Mo; Cl to 2 Mo (×2); Cl to 1 Mo; O to 3 Mo"}, "after": {"eV_against_the_top_on_the_structures_mesh": -0.45, "parting_Mo1–O6_Å": 3.6, "bonded": "Mo to 6 Mo; Cl to 2 Mo; Cl to 1 Mo; Cl to 3 Mo; O to 3 Mo"}}, "at_the_top": {"bonds_to_the_slab_Å": {"Mo1–Mo(s)": [2.61, 2.9, 2.93, 3.29, 3.45], "Cl2–Mo(s)": [2.44, 2.5], "Cl3–Mo(s)": [2.44], "Cl5–Mo(s)": [2.5, 2.52], "O6–Mo(s)": [2.03, 2.05, 2.15]}, "own_bonds_Å": {"Mo1–Cl2": 2.58, "Mo1–Cl3": 2.44, "Mo1–Cl4": 2.33, "Mo1–Cl5": 2.51}, "bader_charge_e": -2.0, "bader_charges_e": {"Mo1": 1.06, "Cl2": -0.51, "Cl3": -0.5, "Cl4": -0.45, "Cl5": -0.54, "O6": -1.06}, "work_function_eV": {"the_layer_alone": 5.71, "with_it": 6.1}, "wavenumbers_cm-1": "14 81 102 110 134 153 160 170 201 230 242 271 273 288 329 344 399 503", "to_the_nearest_spectators_Å": ["O6–C(l) 2.77", "O6–C(l) 2.85", "Cl5–C(l) 3.01"], "structure_Å": "Mo1 0.00 0.00 0.94; Cl2 -0.79 -2.29 1.84; Cl3 2.21 -0.80 1.57; Cl4 -0.23 0.67 3.16; Cl5 -2.16 1.28 0.80; O6 0.29 2.63 0.48; Mo(s) -0.07 -0.95 -1.80; Mo(s) -2.02 0.93 -1.69; Mo(s) 1.02 1.43 -0.99; Mo(s) 2.79 -0.38 -0.77; Mo(s) -2.10 -1.69 -0.20; Mo(s) -0.14 -3.50 -0.19; Mo(s) -4.17 0.09 -0.07; Mo(s) -0.94 3.42 -0.96; Mo(s) 1.84 4.03 0.00; C(l) 2.82 2.45 1.61; C(l) 1.46 4.85 1.82; C(l) -4.96 0.72 1.72"}}, "notes": ["The clean face's top is no saddle.", "Past the top further bonds part, to give MoCl3* + Cl* + O*, so the path doesn't end at the equation's products."], "doubts": ["The barrier to getting through the layer from the gas has no estimate here, and may be what limits this step.", "Some of these results are doubtful; see the notes after them."], "notes_on_the_results": {"doubts": ["On PET-MAD 11 of 56 starts of MoOCl4* broke up, so it may split where it reaches the slab, as most of those starts put it in a ready hole in the layer. Its state is only the lowest that stayed whole.", "On PET-MAD 50 of 64 starts of MoOCl4* on the clean face broke up, so it may split as it lands. Its state is only the lowest that stayed whole.", "In rev-vdW-DF2 1 of 5 starts of MoCl4* on the clean face didn't stay as they were. The lowest of those became MoCl2* + 2 Cl*, 1.58 eV below the given state, which may be short-lived.", "On PET-MAD 82 of 112 starts of MoCl4* on the clean face broke up, so it may split as it lands. Its state is only the lowest that stayed whole.", "On a rigid slab the saddle has no imaginary mode, so its lowest one is left out of the rates."]}, "run_times": ["a search for a fragment's layers with the learned potential PET-MAD (110 atoms): 4,876 s on 16 vCPUs (AMD EPYC).", "anneals by molecular dynamics, and relaxations with a learned potential, and not DFT (82 atoms): 76 s on one shared H100.", "relaxations with a learned potential, and not DFT (82 atoms): 2 s on one shared H100.", "rev-vdW-DF2 relaxation of a slab in our DFT code, 5 runs (82 atoms): 141 to 314 s each on 16 vCPUs (AMD EPYC, Intel Xeon).", "rev-vdW-DF2 single point on a slab in our DFT code, with a search for lower electronic states, 3 runs (82 to 88 atoms): 53 to 730 s each on 16 vCPUs (AMD EPYC, Intel Xeon).", "a search for a fragment's poses with the learned potential PET-MAD (72 atoms): 441 s on 16 vCPUs (AMD EPYC).", "a search for a step's saddles with the learned potential PET-MAD, 2 runs (72 to 88 atoms): 1,382 to 2,501 s each on 16 vCPUs (AMD EPYC, Intel Xeon).", "a search for a fragment's poses among spectators with the learned potential PET-MAD (88 atoms): 1,255 s on 16 vCPUs (AMD EPYC).", "rev-vdW-DF2 search for a saddle and its ends in our DFT code, with the learned potential PET-MAD choosing the steps (88 atoms): 1,680 s on 16 vCPUs (AMD EPYC).", "r²SCAN+rVV10 single point on a slab in our DFT code, with a search for lower electronic states, 2 runs (82 to 88 atoms): 192 to 349 s each on 16 vCPUs (AMD EPYC, Intel Xeon).", "optB88-vdW single point on a slab in our DFT code, with a search for lower electronic states, 2 runs (82 to 88 atoms): 89 to 124 s each on 16 vCPUs (AMD EPYC, Intel Xeon).", "RPBE single point on a slab in our DFT code, with a search for lower electronic states, 2 runs (82 to 88 atoms): 74 to 90 s each on 16 vCPUs (AMD EPYC).", "rev-vdW-DF2 force constants of an adsorbate by finite differences in our DFT code (88 atoms): 753 s on 16 vCPUs (AMD EPYC)."]}